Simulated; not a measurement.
{"formula": "BiIn3S6", "space_group": "P2_1/m", "property": "large polarons", "method": {"name": "r²SCAN+rVV10, by Fröhlich's model and Feynman's solution of it, from the band masses, the Born charges and the vibrations at Γ, with the response to a field in r²SCAN", "program": "dft", "known_error": "In our tests on six simple semiconductors and halides, the electrons' coupling lay within 20% of the value that follows from measurements in five (listed by Devreese, arXiv:cond-mat/0004497) and was half of it in CuCl (whose measured phonon we took from memory), and holes, edges of d or f bands and compounds of Pb, Bi or Po weren't tested."}, "notes": ["Spin–orbit coupling is left out. Where an edge is made of the levels of Bi or In, other than s levels, it can change that carrier's mass severalfold, and the other values change with the mass.", "Masses are in electron masses, at the polar phonons' energy from each band edge, and α is the Fröhlich coupling. The model leaves out short-range forces, which can trap a carrier whatever its α.", "Here k is in the reciprocal vectors of the cell that is given.", "The remaining notes are on the crystal's structure and ground state.", "Without spin–orbit coupling, the gap in r²SCAN+rVV10 of a compound of Pb, Bi or Po can be far wider than the real one, as it is in PbTe and Bi₂Te₃.", "With spin–orbit coupling a gap in r²SCAN+rVV10 is usually too narrow, so it needn't be nearer the real one than the gap without."], "structure": {"cell": {"a": 10.711, "b": 3.869, "c": 12.47, "beta": 116.81}, "sites": [["Bi", "2e", 0.1004, 0.25, 0.4104], ["In", "2e", 0.2775, 0.25, 0.7884], ["In", "2e", 0.4703, 0.25, 0.3624], ["In", "2e", 0.8807, 0.25, 0.0341], ["S", "2e", 0.0267, 0.25, 0.763], ["S", "2e", 0.1518, 0.25, 0.1072], ["S", "2e", 0.4869, 0.25, 0.7484], ["S", "2e", 0.6606, 0.25, 0.5795], ["S", "2e", 0.664, 0.25, 0.0651], ["S", "2e", 0.8494, 0.25, 0.4053]], "relaxed_in": "r²SCAN+rVV10", "starting_structure": "a calculated one from the Alexandria database"}, "values": {"electron_frohlich_coupling": null, "electron_polaron_binding_meV": null, "electron_polaron_mass_m_e": null, "hole_frohlich_coupling": 3.48, "hole_polaron_binding_meV": 90, "hole_polaron_mass_m_e": 5.1, "mean_longitudinal_polar_phonon_meV": 25}, "ground_state": {"method": "r²SCAN+rVV10", "program": "dft", "energy_above_hull_meV_per_atom": 25, "magnetic_order": "none"}, "notes_on_the_results": {"notes": ["ε∞ is 8.40 and ε₀ is 43.4, and 1/ε∞ − 1/ε₀, as a mean over directions, is 0.0925. The longitudinal polar modes that screen most lie between 8 and 38 meV. One mean stands for them only roughly.", "Electrons, at a point near k = (0.27, 0, −0.11): the conductivity mass is 0.50, and α uses ⟨√m⟩² = 0.54. Summed over the polar modes, α is 1.67, and with a mean phonon of 25 meV the length √(ħ/2mω) is 16.9 Å. The polaron is bound by 42.0 meV, and its mass is 0.71. By direction and band, the masses run from about 0.34 to 1.2 or more, so one mass stands for them only roughly. None of these numbers for the electrons counts as a value, since in r²SCAN+rVV10 another valley at a point near k = (0, 0.48, 0), or a flat stretch of the band, lies within 0.05 eV of their edge, and the model leaves that out.", "Holes, at a point near k = (0, 0.05, 0): the conductivity mass is 2.3, and α uses ⟨√m⟩² = 2.3. Summed over the polar modes, α is 3.48, and with a mean phonon of 25 meV the length √(ħ/2mω) is 8.1 Å. The polaron is bound by 90.1 meV, and its mass is 5.1."]}, "run_times": {"this_property": ["r²SCAN+rVV10 finite-difference Γ-point phonons with their ground state (20 atoms, 40 k-points): 3.7 min on 16 vCPUs (AMD EPYC).", "r²SCAN DFPT permittivity and Born charges with their ground state (20 atoms, 40 k-points, further k-points of its own for the field's response): 84 s on 16 vCPUs (AMD EPYC).", "r²SCAN+rVV10 single point with band energies, 3 runs (20 atoms, 18 k-points): from 9 s (bands at 18 k-points) to 28 s (bands at 197 k-points) on 16 vCPUs (AMD EPYC), summing to 64 s.", "r²SCAN+rVV10 single point with band energies, 3 runs (20 atoms, 18 k-points): from 13 s (bands at 1 k-point) to 15 s (bands at 5 k-points) on 4 vCPUs (AMD EPYC), summing to 42 s.", "Together these used 1.7 vCPU-hours."]}}